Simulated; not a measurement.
{"formula": "BaZrSe3", "space_group": "P6_3/mmc", "property": "surface energy and work function", "of": {"face": "(1 1 -2 1)", "terminations": ["BaSe2 (out of BaSe3), with Zr at 0.80 Å and BaSe3 at 1.58 Å beneath it as cut", "Se (out of BaSe3), with Zr at 0.84 Å beneath it as cut"]}, "method": {"name": "r²SCAN+rVV10 on a slab", "program": "dft", "known_error": "In our r²SCAN tests, work functions were 0.2 eV too low on average and up to 0.7 (37 faces of 16 crystals), and five elements' mean surface energies within 21% of measurement; compounds' are untested."}, "notes": ["The surface stress is rough: in our test on one face of a metal, it went from 0.8 to 1.9 N/m with the mesh and the thickness.", "The cut isn't flat, but goes round some atoms.", "The cut breaks 17.6 Ba–Se (3.58 to 3.76 Å), 3.3 Zr–Se (2.68 Å) and 1.1 Zr–Zr (3.19 Å) bonds per nm², for the two new faces together.", "The slab's two sides differ, so its energy and stress are their means, and any pair of numbers is in the order of the terminations.", "The slab is bare and stoichiometric. A learned potential (PET-OMat) chose its cut and starting positions, from which r²SCAN+rVV10 relaxed it, with its middle held. A reconstruction may have been missed, and no other thickness was tried.", "The remaining notes are on the crystal's structure and ground state.", "A real form can lie above another if it is made at high pressure or temperature. DFT can also misrank two forms, as r²SCAN puts rutile above anatase, and hcp Co above bcc."], "caution": "Some of these results are doubtful; see the notes after them.", "values": {"mean_surface_energy_J_per_m2": 0.51, "work_function_eV": null, "mean_tensile_surface_stress_averaged_over_directions_N_per_m": 0.6, "outer_atoms_move_out_from_slab_middle_A": [{"Se": {"least": -0.21, "greatest": -0.1}, "Ba": -0.71}, {"Se": -0.09}]}, "structure": {"cell": {"a": 7.161, "c": 6.389}, "sites": [["Ba", "2c", "1/3", "2/3", 0.25], ["Zr", "2a", 0, 0, 0], ["Se", "6h", 0.8268, 0.6536, 0.25]], "relaxed_in": "r²SCAN+rVV10", "starting_structure": "a calculated one from the Materials Project", "slab": {"atoms": 40, "thickness_A": 12.5, "surface_cell": {"a": 9.6, "b": 9.6, "gamma": 80.5}}}, "ground_state": {"method": "r²SCAN+rVV10", "program": "dft", "energy_above_hull_meV_per_atom": 76, "magnetic_order": "none"}, "notes_on_the_results": {"notes": ["The crystal has next to no gap, but the slab has one of 0.52 eV, and its Fermi level is taken at the middle of that. So its levels are unreliable, and aren't given as values.", "Relaxing moves Se atoms by up to 1.2 Å, so the values are of a face that has rearranged, and may no longer end as it was cut.", "Relaxed in a learned potential, the crystal itself gains a little by distorting, which may have lowered this surface energy by up to 0.02 J/m².", "The remaining notes are on the crystal's structure and ground state.", "The crystal lies 76 meV per atom above another structure of this formula, one from the Materials Project in space group Pnma.", "The ground state's bands, in r²SCAN+rVV10, touch or overlap only slightly, and that functional can close a real gap."]}, "run_times": {"this_property": ["The learned potential PET-OMat, first guess at the structure, which DFT may not use (10 atoms): 9 s on 4 vCPUs (AMD EPYC).", "The learned potential PET-OMat, screening and relaxations of candidate slabs, 4 runs (at most 112 atoms): from 2.1 min (1 face) to 6.1 min (12 faces) on 16 vCPUs (Intel Xeon), summing to 13 min.", "r²SCAN+rVV10 relaxation in a fixed cell, 3 runs (cell with vacuum, 6 steps): from 91 s (30 atoms, 24 k-points) to 2.2 min (40 atoms, 18 k-points) on 16 vCPUs (AMD EPYC), summing to 5.6 min.", "r²SCAN+rVV10 single point, 6 runs: from 24 s (10 atoms, 756 k-points) to 2.3 min (40 atoms, 36 k-points, cell with vacuum) on 16 vCPUs (AMD EPYC), summing to 7.9 min.", "r²SCAN+rVV10 single point with band energies, 3 runs (cell with vacuum): from 1.8 min (30 atoms, 48 k-points, bands at 17 k-points) to 3.8 min (40 atoms, 32 k-points, bands at 17 k-points) on 16 vCPUs (AMD EPYC), summing to 9.2 min.", "Together these used 9.5 vCPU-hours.", "These runs were for 3 cuts of its faces together."]}}